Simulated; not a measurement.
{"formula": "Y2O2S", "space_group": "P-3m1", "property": "refractive index and optical absorption", "method": {"name": "r²SCAN by independent particles, moved to HSE06's gap, without excitons, local fields, phonons or spin–orbit coupling", "program": "dft", "known_error": "In our tests on 54 crystals with direct gaps over 1.2 eV, it missed the refractive index measured below the gap by 3% on average, while Abbe numbers were about a quarter too high, and absorption near the edge was often only half the measured."}, "notes": ["The remaining notes are on the crystal's structure and ground state.", "The gap in r²SCAN is typically 20 to 30% too narrow, by our tests."], "values": {"refractive_index_at_long_wavelengths": 2.15, "electronic_permittivity": 4.62, "refractive_index_at_589_nm": 2.2, "birefringence_at_long_wavelengths": 0.001, "birefringence_at_589_nm": 0.0, "abbe_number": 29, "onset_of_direct_absorption_at_1_per_μm_eV": 4.77, "onset_above_band_gap_eV": 0.63, "onset_of_direct_absorption_at_10_per_μm_eV": 5.5, "direct_absorption_at_589_nm_per_μm": 0, "efficiency_of_an_ideal_solar_cell_0.5_μm_thick_by_direct_absorption_percent": 0.0}, "measured": ["Measured: refractive index 2.15."], "structure": {"cell": {"a": 3.792, "c": 6.6}, "sites": [["Y", "2d", "1/3", "2/3", 0.2831], ["O", "2d", "1/3", "2/3", 0.6292], ["S", "1a", 0, 0, 0]], "relaxed_in": "r²SCAN", "starting_structure": "a calculated one from the Materials Project"}, "ground_state": {"method": "r²SCAN", "program": "dft", "energy_above_hull_meV_per_atom": 0, "magnetic_order": "none"}, "notes_on_the_results": {"notes": ["Every transition is moved up by 0.62 eV, which makes the least direct gap 4.39 eV, as in HSE06. The band gap in HSE06 is 4.14 eV, and without phonons nothing is absorbed between the two.", "The transition across r²SCAN's least direct gap, at Γ, is forbidden or nearly so: its Kane energy 2|p|²/m is under 0.01 eV. The first transition at that point whose mean Kane energy is 1 eV or more lies 1.14 eV higher.", "Direct absorption that is under 1 per μm, but can still matter in a thick piece, begins at the least direct gap of 4.39 eV.", "The polarisations' onsets lie close together: their spread, from where one reaches 1 per μm to where all do, is 0.08 eV.", "Up to 11 eV, the mean ε₂, smoothed, has a peak of 11 at 8.1 eV.", "The onsets share the error of HSE06's gap. In our tests on crystals other than halides to which it gave 4 to 6 eV, HSE06 missed 14 measured band gaps by 0.4 eV on average, nearly always too narrow, and 28 edges of absorption by as much, either way."]}, "run_times": {"this_property": ["HSE06 single point with band energies (5 atoms, 75 k-points, bands at 3 k-points): 8 s on 16 vCPUs (Intel Xeon).", "r²SCAN single point with independent-particle optics, 2 runs (5 atoms, 243 k-points): 4 s (1 k-point for the optics, 21 empty bands) and 65 s (28 empty bands) on 4 vCPUs (AMD EPYC).", "Together these used 6.7 vCPU-minutes."]}}